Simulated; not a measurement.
{"formula": "LaNiIn", "space_group": "P-62m", "property": "vacancy", "of": {"defect": "In vacancy", "charge": 0}, "method": {"name": "r²SCAN supercell, relaxed in a fixed cell", "program": "dft", "known_error": "In 25 pure metals the vacancy's energy was 0.3 eV from the measured one on average and up to 1.1 eV off; no alloy or metallic compound was checked, and of magnetic compounds only two oxides, whose O vacancies were 0.3 and 0.9 eV too high."}, "notes": ["It is in a supercell of 54 atoms that repeats every 11.1 Å.", "In the compound the chemical potential of In is at most its element's, and wherever it is lower, the vacancy costs less by as much.", "The remaining notes are on the crystal's structure and ground state.", "A real form can lie above another if it is made at high pressure or temperature. DFT can also misrank two forms, as r²SCAN puts rutile above anatase, and hcp Co above bcc."], "caution": "The crystal's structure or ground state is in some doubt; see the notes after the results.", "structure": {"cell": {"a": 7.587, "c": 4.035}, "sites": [["La", "3f", 0.4177, 0, 0], ["Ni", "1a", 0, 0, 0], ["Ni", "2d", "1/3", "2/3", 0.5], ["In", "3g", 0.7595, 0, 0.5]], "relaxed_in": "r²SCAN", "starting_structure": "a calculated one from the Materials Project"}, "values": {"formation_energy_with_its_atom_put_in_its_element_eV": 1.9, "the_same_with_no_atom_moved_eV": 2.21, "element_as": "tetragonal In (space group I4/mmm)", "change_of_net_moment_muB": 0.0}, "ground_state": {"method": "r²SCAN", "program": "dft", "energy_above_hull_meV_per_atom": 41, "magnetic_order": "none"}, "notes_on_the_results": {"notes": ["Relaxing moves the nearest atoms: 4 Ni by 0.11 to 0.27 Å outwards; 2 In by 0.03 Å inwards.", "A learned potential (PET-OMat) gave DFT its first guess, and found no other low minimum by pushing the atoms around this vacancy.", "The remaining notes are on the crystal's structure and ground state.", "The crystal lies 41 meV per atom above another structure of this formula, one from OQMD in space group C2/m."]}, "run_times": {"this_property": ["The learned potential PET-OMat, relaxations of a supercell with a vacancy (53 atoms, 1 defect position): 50 s on 16 vCPUs (AMD EPYC).", "r²SCAN relaxation in a fixed cell, 2 runs (3×3×3 k-mesh, 4 steps): 97 s (53 atoms) and 1.9 min (54 atoms) on 16 vCPUs (Intel Xeon).", "r²SCAN single point, 5 runs: from 61 s (53 atoms, 3×3×3 k-mesh) to 11 min (53 atoms, 175 k-points) on 16 vCPUs (Intel Xeon), summing to 23 min.", "r²SCAN single point (9 atoms, 162 k-points): 25 s on 4 vCPUs (Intel Xeon).", "Together these used 7.2 vCPU-hours.", "Its runs, timed or not, include those on the perfect crystal, but not any shared ones behind its element's energy."]}}